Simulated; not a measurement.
{"formula": "Sr10Mg4FeMo5O30", "space_group": "P-1", "property": "effective masses", "method": {"name": "r²SCAN+U without spin–orbit coupling or phonons, as the bare bands' conductivity masses, averaged over each edge's carriers at 300 K", "program": "The DFT code and BoltzTraP2 26.3.1"}, "notes": ["A carrier's mass is the harmonic mean over directions.", "The distance to the next band is the least at one k-point, among the states within 0.1 eV of the edge.", "A density-of-states mass is that of one band with both spins which would hold as many carriers.", "The moments are held in their order, which a real crystal may have lost at 300 K. Another order, even of nearly the same energy, can halve or double a heavy mass.", "Values are capped at 50 mₑ. A heavier mass is only rough, and the interpolation's noise can make it far too light.", "The calculated cell is nearly 10 copies of a smaller one. That folds the bands, so the next band can be the same one, brought from another wavevector.", "These masses can depend strongly on the U, and with the same U two codes differed by a quarter in one of our tests. Real carriers in such a crystal may hop as small polarons, which are left out.", "The remaining notes are on the crystal's structure and ground state.", "In our tests on oxides, the gap in r²SCAN with a U missed measured ones by 0.5 eV on average, and was about as often too wide as too narrow.", "r²SCAN+U can choose the wrong magnetic order, or give one to a crystal that really has none.", "With a U, an order of the d orbitals can distort a crystal far more than it really does."], "caution": "Some of these results are doubtful; see the notes after them.", "values": {"electron_mass_mₑ": 2.1, "electron_masses_by_direction_mₑ": {"at 5° from [110]": 1.2, "at 10° from [1−10]": 2.5, "at 8° from the normal to the ab plane": 4.8}, "electron_density_of_states_mass_mₑ": 1.8, "effective_density_of_conduction_states_at_300_K_per_cm3": 6e+19, "distance_to_the_next_conduction_band_of_its_spin_eV": 0.0, "distance_to_the_conduction_bottom_of_the_other_spin_eV": 0.04, "hole_mass_mₑ": 16, "hole_masses_by_direction_mₑ": {"along [110]": 5.7, "at 2° from [1−10]": "over 50", "normal to the ab plane": "over 50"}, "hole_density_of_states_mass_mₑ": 5.7, "effective_density_of_valence_states_at_300_K_per_cm3": 3.4e+20, "distance_to_the_next_valence_band_of_its_spin_eV": 1.28, "distance_to_the_valence_top_of_the_other_spin_eV": 0.08}, "structure": {"cell": {"a": 9.654, "b": 9.731, "c": 14.725, "alpha": 108.46, "beta": 102.76, "gamma": 100.08}, "sites": [["Sr", "2i", 0.0254, 0.3012, 0.9251], ["Sr", "2i", 0.0754, 0.8999, 0.7756], ["Sr", "2i", 0.1256, 0.4985, 0.6259], ["Sr", "2i", 0.1746, 0.1004, 0.4753], ["Sr", "2i", 0.2241, 0.6988, 0.3238], ["Sr", "2i", 0.2743, 0.3014, 0.1751], ["Sr", "2i", 0.3257, 0.8992, 0.0249], ["Sr", "2i", 0.3755, 0.4998, 0.8754], ["Sr", "2i", 0.4244, 0.1018, 0.7263], ["Sr", "2i", 0.475, 0.6978, 0.5745], ["Mg", "2i", 0.0995, 0.1993, 0.7001], ["Mg", "2i", 0.1998, 0.4002, 0.3998], ["Mg", "2i", 0.2997, 0.5999, 0.0997], ["Mg", "2i", 0.4008, 0.8002, 0.8002], ["Fe", "1a", 0, 0, 0], ["Fe", "1f", 0.5, 0, 0.5], ["Mo", "2i", 0.0505, 0.5991, 0.8495], ["Mo", "2i", 0.15, 0.7993, 0.5504], ["Mo", "2i", 0.2507, 0.0006, 0.2501], ["Mo", "2i", 0.3506, 0.2003, 0.9502], ["Mo", "2i", 0.4497, 0.4006, 0.6503], ["O", "2i", 0.0008, 0.7034, 0.592], ["O", "2i", 0.0054, 0.787, 0.4338], ["O", "2i", 0.0257, 0.7901, 0.9206], ["O", "2i", 0.0738, 0.4059, 0.7773], ["O", "2i", 0.095, 0.4159, 0.2677], ["O", "2i", 0.1011, 0.4978, 0.1088], ["O", "2i", 0.1005, 0.9049, 0.2927], ["O", "2i", 0.1006, 0.9837, 0.1319], ["O", "2i", 0.1272, 0.9924, 0.6223], ["O", "2i", 0.1747, 0.6085, 0.4777], ["O", "2i", 0.1951, 0.6135, 0.9662], ["O", "2i", 0.2009, 0.695, 0.8066], ["O", "2i", 0.2033, 0.104, 0.9933], ["O", "2i", 0.2043, 0.1843, 0.8331], ["O", "2i", 0.2235, 0.1927, 0.321], ["O", "2i", 0.273, 0.8078, 0.1767], ["O", "2i", 0.2983, 0.3043, 0.6916], ["O", "2i", 0.2979, 0.8157, 0.666], ["O", "2i", 0.3006, 0.8969, 0.5059], ["O", "2i", 0.3038, 0.3868, 0.533], ["O", "2i", 0.3256, 0.393, 0.0214], ["O", "2i", 0.3757, 0.0075, 0.8771], ["O", "2i", 0.3972, 0.0165, 0.3647], ["O", "2i", 0.3974, 0.0972, 0.2062], ["O", "2i", 0.3991, 0.5039, 0.3918], ["O", "2i", 0.4052, 0.5852, 0.2326], ["O", "2i", 0.4263, 0.5934, 0.7219], ["O", "2i", 0.4731, 0.2092, 0.5784], ["O", "2i", 0.4968, 0.2155, 0.0666], ["O", "2i", 0.4987, 0.7034, 0.0921]], "relaxed_in": "r²SCAN+U (U = 2.5 eV on Fe and 2.7 eV on Mo)", "starting_structure": "a calculated one from the Materials Project"}, "ground_state": {"method": "r²SCAN+U", "program": "dft", "energy_above_hull_meV_per_atom": 2, "magnetic_order": "ferrimagnetic"}, "notes_on_the_results": {"notes": ["Holes: 5.68 mₑ along [110], 170 at 2° from [1−10] and 8600 normal to the ab plane, with a harmonic mean of 16.5. Their density-of-states mass, that of one band with both spins which would hold as many carriers as all their valleys do, is 5.66 mₑ. At the edge's own wavevector, the next band of its spin lies 1.45 eV lower. Among the states within 0.1 eV of the edge, that vertical distance falls to about 1.28 eV. The other spin's edge lies about 0.08 eV lower.", "The remaining notes are on the crystal's structure and ground state.", "The crystal's relaxation began in space group I4/m with 50 atoms in the primitive cell, and didn't keep that symmetry.", "Its opposed Fe moments are equal, as in an antiferromagnet, and it counts as ferrimagnetic only because no symmetry relates their sites."], "on_the_method": {"known_error": "We have no test on magnets or on bands as narrow as its holes', whose masses depend strongly on the functional and the U, and whose real carriers often hop as small polarons."}}, "run_times": {"this_property": ["r²SCAN+U single point with band energies, 10 runs (100 atoms, 40 k-points, spin-polarised): from 2.8 min (bands at 1 k-point) to 27 min (bands at 160 k-points) on 16 vCPUs, summing to 1.9 h.", "BoltzTraP2, band interpolation and Boltzmann transport (100 atoms, 28 bands, 508 irreducible k-points): 8 s on 4 vCPUs (AMD EPYC).", "Together these used 31 vCPU-hours."]}}